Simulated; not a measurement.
{"formula": "VCrMnGa", "space_group": "F-43m", "property": "plasma frequency and Fermi velocity", "method": {"name": "r²SCAN", "program": "The DFT code and BoltzTraP2 26.3.1", "known_error": "In our tests on 28 metals, its plasma frequencies missed the measured ones by 13% in the median and were mostly too high, most of all in the magnets Fe and FeSn, at 1.7 and 2.6 times the measured."}, "notes": ["BoltzTraP2 interpolated the bands from 816 irreducible k-points. The sums over the Fermi surface are at 300 K, without spin–orbit coupling. The plasma frequency is Drude's, unscreened. All electrons are taken to have one mean free path λ, which isn't calculated. Correlations that make electrons heavier are left out.", "These are the figures of the magnetic order that is given, and can change much with that order.", "The remaining notes are on the crystal's structure and ground state.", "r²SCAN puts the magnetic metals Cr, Fe and Co too low in energy beside many of their compounds, so one that has been made can seem unstable, most of all where that element is among its competing phases.", "r²SCAN can give a metal moments that are too large, or that the real one lacks, and can choose the wrong order."], "caution": "Some of these results are doubtful; see the notes after them.", "structure": {"cell": {"a": 5.926}, "sites": [["V", "4a", 0, 0, 0], ["Cr", "4c", 0.25, 0.25, 0.25], ["Mn", "4d", 0.75, 0.75, 0.75], ["Ga", "4b", 0.5, 0.5, 0.5]], "relaxed_in": "r²SCAN", "starting_structure": "a calculated one from the Open Quantum Materials Database"}, "values": {"plasma_frequency_eV": 1.42, "rms_fermi_velocity_1e5_m_per_s": 2.69, "resistivity_times_mean_free_path_1e-16_ohm_m2": 68.8, "spin_polarisation_of_current_percent": -13}, "ground_state": {"method": "r²SCAN", "program": "dft", "energy_above_hull_meV_per_atom": 10, "magnetic_order": "ferrimagnetic"}, "notes_on_the_results": {"notes": ["The mean plasma frequency is 0.94 eV for the majority spin and 1.07 eV for the minority spin, which add in squares. In these sums the two spins have 0.07 and 0.07 states per eV and atom, with root-mean-square velocities of 2.56 and 2.80 × 10⁵ m/s. With one relaxation time, the current's spin polarisation is 13%, in favour of the minority spin.", "In this method it has few carriers, whose number rests on a slight overlap of the bands, so these figures are only rough."]}, "run_times": {"this_property": ["r²SCAN single point with band energies, 6 runs (4 atoms, 16×16×16 k-mesh, spin-polarised): from 20 s (bands at 56 k-points) to 38 s (bands at 320 k-points) on 4 vCPUs (AMD EPYC), summing to 3.0 min.", "r²SCAN single point with band energies (4 atoms, 16×16×16 k-mesh, bands at 816 k-points, spin-polarised): 15 s on 16 vCPUs (AMD EPYC).", "BoltzTraP2, band interpolation and Boltzmann transport, 4 runs (4 atoms, 8 bands): from 7 s (56 irreducible k-points) to 16 s (816 irreducible k-points) on 4 vCPUs (AMD EPYC), summing to 39 s.", "Together these used 18 vCPU-minutes."]}}